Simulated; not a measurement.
{"material": "W₅Si₃ on InAs(001)", "family": "metallic compounds on III–V and II–VI semiconductors", "design": {"semiconductor": "InAs", "face": "(001)", "contact": "W5Si3"}, "name": "W₅Si₃ on InAs(001)", "semiconductor": "InAs", "semiconductor_face": "(001)", "contact": "W5Si3", "contact_structure": "W₅Si₃ type", "contact_space_group": "I4/mcm", "spin": "none, so any magnetic order is left out", "terminating_element": null, "segregated_element": null, "method": "Periodic cells of alternating semiconductor and contact, each with two interfaces and its own orientation of the contact, which takes the strain. The learned potential PET-MAD chose each cell's endings and arrangement. Our DFT code then relaxed all but the semiconductor's middle in r²SCAN (PAW, 480 eV). A barrier joins r²SCAN's Fermi level to the bulk's HSE06 band edges through the electrostatic potential in that middle, with spin–orbit coupling in the valence edge. It and the interface energy are means of the cell's two interfaces. The interface energy is against the bulk semiconductor and the strained contact, whose strain energy is the learned potential's, at the chemical potentials given, which are in the middle of any range that is left free, and against the pure element for any added atoms. That with no reservoir has each cell at the potentials that favour it least, of those that the two crystals allow. A relaxation has settled once its forces are under 0.12 eV/Å and the next step promises under 0.03 eV, or once they are under 0.35 eV/Å and two steps have gained under 0.03 eV.", "check_against_measurements": {"summary": "This method failed its comparison with measurements on such contacts. Against 47 published barriers of cleanly laid contacts on III–V crystals, nearly all pure metals and two on an antimony-covered face, it was 0.30 eV off (root mean square), and 0.19 eV too low on average. The difference between two contacts on one crystal was 0.22 eV off, which is worse than the 0.17 eV of predicting none, though the difference between two semiconductors under one metal did beat that. These compounds, the ordered alloys and interface energies are unchecked. So these values are this method's, and aren't known to be a real contact's.", "properties": {}}, "notes": ["with one cell, the barrier is that of the arrangement found, and another search could give a different one", "arsenic's chemical potential is against its layers as r²SCAN relaxed them, which lie much further apart than in grey arsenic", "every interface is clean and at 0 K; the search lets the outer 3 to 4 Å of each crystal mix, which for a reactive metal can take up most or all of the contact, as that may be only 11 Å thick", "the search is short and can miss the lowest arrangement, and the barriers have no image lowering or band bending", "the k-mesh is shifted to leave out the zone's centre, so states at a band's very edge aren't sampled; a negative barrier means that the Fermi level lies in the band, and its size is rough", "VASP supplied the band edges' small steps from the k-mesh to the true extrema, and the spin–orbit shift"], "caution": "Some of these results are doubtful; see the notes after them.", "electron_barrier_eV": -0.29, "hole_barrier_eV": 0.53, "hse06_band_gap_eV": 0.25, "interface_energy_J_per_m2": 1.5, "interface_energy_with_no_reservoir_J_per_m2": 1.69, "values_are": "means over the cells", "cells_without_a_result": 0, "barrier_standard_error_eV": 0.14, "barrier_standard_error_is": "from the 0.14 eV by which such a contact's cells usually scatter", "chemical_potentials_against_the_elements_eV": {"In": -0.39, "As": -0.39, "W": -0.13, "Si": -0.21}, "cells": [{"contact_face": "(100)", "contact_strains_percent": [0.4, -2.2], "area_angstrom2": 93.3, "formula": "As45In40Si32W55", "electron_barrier_eV": -0.29, "hole_barrier_eV": 0.53, "interface_energy_J_per_m2": 1.5, "k_mesh": [4, 4, 1], "largest_force_eV_per_angstrom": 0.07, "relaxation_settled": true, "thickest_mixed_layer_angstrom": 0.0, "contact_atoms": 87, "contact_atoms_over_3.6_angstrom_from_the_semiconductors": 60, "structure_from_the_learned_potential": {"lattice_angstrom": [[4.319, 8.638, 0.0], [-8.638, 4.319, 0.0], [-2.367, -0.74, 39.288]], "species": ["W", "W", "W", "W", "W", "Si", "W", "Si", "W", "Si", "Si", "W", "W", "W", "W", "W", "Si", "Si", "Si", "Si", "W", "W", "W", "W", "As", "As", "As", "As", "As", "In", "In", "In", "In", "In", "As", "As", "As", "As", "As", "In", "In", "In", "In", "In", "As", "As", "As", "As", "As", "In", "In", "In", "In", "In", "As", "As", "As", "As", "As", "In", "In", "In", "In", "In", "As", "As", "As", "As", "As", "In", "In", "In", "In", "In", "As", "As", "As", "As", "As", "In", "In", "In", "In", "In", "As", "As", "As", "As", "As", "In", "In", "In", "In", "In", "As", "As", "As", "As", "As", "In", "In", "In", "In", "In", "As", "As", "As", "As", "As", "W", "W", "W", "W", "Si", "Si", "Si", "Si", "W", "W", "W", "W", "W", "W", "W", "Si", "Si", "Si", "Si", "W", "W", "W", "W", "W", "W", "W", "W", "Si", "Si", "Si", "Si", "W", "W", "W", "W", "Si", "Si", "Si", "Si", "W", "W", "W", "W", "W", "W", "W", "W", "Si", "Si", "Si", "Si", "W", "W", "W", "W", "W", "W", "W", "W", "Si", "Si", "Si", "Si"], "cartesian_positions_angstrom": [[-2.308, 11.289, -17.002], [-2.066, 6.392, -16.982], [2.029, 9.142, -16.97], [-6.377, 8.529, -16.959], [-4.33, 4.506, -16.214], [2.136, 6.672, -16.211], [-0.016, 2.355, -16.199], [-0.028, 7.745, -16.199], [-2.181, 3.425, -16.199], [-2.185, 8.831, -16.188], [-4.34, 9.922, -16.19], [-6.489, 5.623, -16.154], [-0.105, 10.227, -15.438], [-4.477, 12.418, -15.418], [0.092, 5.251, -15.414], [-4.27, 7.425, -15.339], [-6.152, 3.566, -14.657], [-2.497, 5.361, -14.608], [-6.97, 7.602, -14.514], [-1.78, 1.505, -14.518], [1.403, 7.914, -14.178], [-5.773, 9.765, -14.148], [-2.881, 10.108, -14.109], [-1.476, 7.548, -14.102], [-5.128, 5.538, -13.722], [-0.288, 9.616, -12.965], [0.305, 5.878, -12.934], [-4.617, 11.806, -12.925], [-3.972, 8.173, -12.872], [-1.52, 2.075, -11.695], [-7.121, 6.464, -11.699], [-2.07, 6.623, -11.402], [-2.248, 10.733, -11.338], [2.227, 6.442, -11.083], [-2.185, 4.282, -10.155], [-6.484, 4.372, -10.035], [-6.45, 8.449, -9.902], [2.157, 8.76, -9.886], [-2.147, 8.65, -9.715], [-4.302, 4.32, -8.519], [-0.057, 4.324, -8.47], [-8.595, 4.308, -8.397], [-4.346, 8.574, -8.285], [0.042, 8.682, -8.278], [0.01, 10.878, -6.872], [-4.318, 6.39, -6.865], [-4.325, 10.792, -6.871], [-0.005, 2.174, -6.906], [0.004, 6.453, -6.887], [2.16, 6.478, -5.344], [-2.16, 2.16, -5.344], [-2.16, 6.478, -5.344], [-2.16, 10.797, -5.344], [-6.478, 6.478, -5.344], [2.16, 8.638, -3.818], [-2.16, 4.319, -3.818], [-2.16, 8.638, -3.818], [-6.478, 4.319, -3.818], [2.16, 4.319, -3.818], [-4.319, 8.638, -2.29], [0.0, 0.0, -2.29], [0.0, 4.319, -2.29], [0.0, 8.638, -2.29], [-4.319, 4.319, -2.29], [-4.319, 10.797, -0.764], [0.0, 2.16, -0.764], [0.0, 6.478, -0.764], [-4.319, 2.16, -0.764], [-4.319, 6.478, -0.764], [-2.16, 6.478, 0.764], [-2.16, 10.797, 0.764], [-6.478, 6.478, 0.764], [2.16, 6.478, 0.764], [-2.16, 2.16, 0.764], [-2.16, 8.638, 2.29], [-6.478, 4.319, 2.29], [2.16, 4.319, 2.29], [2.16, 8.638, 2.29], [-2.16, 4.319, 2.29], [0.0, 4.319, 3.818], [0.0, 8.638, 3.818], [-4.319, 4.319, 3.818], [-4.319, 8.638, 3.818], [4.319, 8.638, 3.818], [0.0, 6.478, 5.344], [-4.319, 2.16, 5.344], [-4.319, 6.478, 5.344], [-4.319, 10.797, 5.344], [0.0, 2.16, 5.344], [-6.486, 6.5, 6.912], [2.136, 6.507, 6.874], [-2.15, 2.062, 6.86], [-2.162, 6.541, 6.846], [-2.136, 10.866, 6.816], [-2.292, 8.755, 8.325], [-2.007, 4.293, 8.271], [2.094, 4.363, 8.456], [2.072, 8.601, 8.514], [-6.521, 4.281, 8.502], [-4.184, 4.481, 9.71], [-0.294, 8.439, 9.994], [-4.36, 12.199, 10.002], [-4.442, 9.104, 10.032], [-0.02, 4.14, 10.058], [-3.469, 6.77, 10.822], [-7.107, 5.806, 11.811], [2.229, 8.33, 11.949], [-2.734, 3.472, 11.946], [-1.868, 10.497, 11.949], [-4.605, 10.615, 12.608], [-0.116, 3.494, 12.762], [-0.255, 8.46, 12.831], [-4.513, 5.598, 12.831], [1.961, 4.899, 13.132], [-0.215, 5.974, 13.212], [-4.553, 8.14, 13.23], [-2.364, 7.041, 13.214], [-6.508, 3.773, 13.524], [-0.203, 0.568, 13.531], [-2.546, 1.662, 13.605], [-6.563, 6.778, 14.16], [-2.543, 9.448, 14.175], [-2.248, 4.636, 14.177], [1.848, 7.28, 14.225], [-4.148, 11.465, 15.005], [-0.079, 9.487, 15.086], [-0.595, 2.575, 15.081], [-4.718, 4.557, 15.089], [0.559, 4.801, 15.498], [-5.323, 9.269, 15.513], [-3.782, 6.928, 15.523], [-0.974, 7.12, 15.544], [-7.484, 4.987, 16.105], [-3.1, 2.786, 16.12], [-1.686, 11.248, 16.116], [2.711, 9.028, 16.125], [-6.351, 7.186, 16.62], [-2.023, 5.034, 16.632], [-2.738, 8.997, 16.632], [1.57, 6.849, 16.655], [-4.661, 5.18, 17.532], [-0.34, 3.021, 17.533], [-4.426, 11.024, 17.508], [-0.113, 8.868, 17.536], [-6.709, 3.792, 18.274], [-2.383, 1.615, 18.275], [-0.224, 0.544, 18.271], [-4.548, 2.706, 18.269], [1.93, 4.853, 18.236], [-2.389, 7.017, 18.249], [-4.548, 8.097, 18.237], [-0.229, 5.938, 18.251], [2.052, 7.786, 18.993], [-2.278, 9.944, 18.982], [-6.82, 6.257, 18.994], [-2.495, 4.096, 18.991], [0.137, 3.959, 19.882], [-4.189, 6.12, 19.877], [-4.904, 10.082, 19.858], [-0.587, 7.921, 19.876], [-3.793, 12.314, 20.441], [0.531, 10.142, 20.437], [-0.976, 1.742, 20.438], [-5.292, 3.898, 20.439], [1.192, 6.066, 20.948], [-3.138, 8.226, 20.946], [-5.956, 7.974, 20.955], [-1.641, 5.813, 20.953], [2.309, 8.257, 21.476], [-2.036, 10.417, 21.454], [-7.053, 5.785, 21.496], [-2.74, 3.621, 21.471]]}, "structure_relaxed_in_r2scan": {"lattice_angstrom": [[4.319, 8.638, 0.0], [-8.638, 4.319, 0.0], [-2.366, -0.701, 39.272]], "species": ["W", "W", "W", "W", "W", "Si", "W", "Si", "W", "Si", "Si", "W", "W", "W", "W", "W", "Si", "Si", "Si", "Si", "W", "W", "W", "W", "As", "As", "As", "As", "As", "In", "In", "In", "In", "In", "As", "As", "As", "As", "As", "In", "In", "In", "In", "In", "As", "As", "As", "As", "As", "In", "In", "In", "In", "In", "As", "As", "As", "As", "As", "In", "In", "In", "In", "In", "As", "As", "As", "As", "As", "In", "In", "In", "In", "In", "As", "As", "As", "As", "As", "In", "In", "In", "In", "In", "As", "As", "As", "As", "As", "In", "In", "In", "In", "In", "As", "As", "As", "As", "As", "In", "In", "In", "In", "In", "As", "As", "As", "As", "As", "W", "W", "W", "W", "Si", "Si", "Si", "Si", "W", "W", "W", "W", "W", "W", "W", "Si", "Si", "Si", "Si", "W", "W", "W", "W", "W", "W", "W", "W", "Si", "Si", "Si", "Si", "W", "W", "W", "W", "Si", "Si", "Si", "Si", "W", "W", "W", "W", "W", "W", "W", "W", "Si", "Si", "Si", "Si", "W", "W", "W", "W", "W", "W", "W", "W", "Si", "Si", "Si", "Si"], "cartesian_positions_angstrom": [[-2.298, 11.278, -16.983], [-2.078, 6.348, -16.923], [2.038, 9.128, -16.969], [-6.372, 8.49, -16.954], [-4.326, 4.47, -16.245], [2.141, 6.646, -16.196], [-0.007, 2.332, -16.165], [-0.027, 7.721, -16.188], [-2.168, 3.397, -16.173], [-2.182, 8.809, -16.166], [-4.327, 9.896, -16.173], [-6.481, 5.594, -16.178], [-0.09, 10.237, -15.434], [-4.443, 12.431, -15.43], [0.082, 5.179, -15.42], [-4.262, 7.398, -15.327], [-6.124, 3.585, -14.632], [-2.525, 5.302, -14.561], [-6.944, 7.533, -14.486], [-1.788, 1.514, -14.472], [1.422, 7.91, -14.203], [-5.782, 9.716, -14.164], [-2.858, 10.122, -14.11], [-1.473, 7.496, -14.109], [-5.04, 5.502, -13.711], [-0.329, 9.573, -12.966], [0.298, 5.856, -12.939], [-4.62, 11.784, -12.93], [-3.949, 8.222, -12.86], [-1.526, 2.114, -11.775], [-7.158, 6.549, -11.753], [-2.088, 6.61, -11.401], [-2.262, 10.78, -11.346], [2.211, 6.465, -11.083], [-2.18, 4.273, -10.136], [-6.493, 4.439, -10.057], [-6.449, 8.473, -9.896], [2.142, 8.796, -9.917], [-2.149, 8.67, -9.729], [-4.314, 4.33, -8.53], [-0.056, 4.338, -8.466], [-8.609, 4.321, -8.429], [-4.341, 8.593, -8.288], [0.047, 8.694, -8.296], [0.004, 10.883, -6.866], [-4.317, 6.405, -6.861], [-4.323, 10.814, -6.867], [-0.006, 2.177, -6.898], [0.001, 6.468, -6.878], [2.16, 6.478, -5.344], [-2.16, 2.16, -5.344], [-2.16, 6.478, -5.344], [-2.16, 10.797, -5.344], [-6.478, 6.478, -5.344], [2.16, 8.638, -3.818], [-2.16, 4.319, -3.818], [-2.16, 8.638, -3.818], [-6.478, 4.319, -3.818], [2.16, 4.319, -3.818], [-4.319, 8.638, -2.29], [0.0, 0.0, -2.29], [0.0, 4.319, -2.29], [0.0, 8.638, -2.29], [-4.319, 4.319, -2.29], [-4.319, 10.797, -0.764], [0.0, 2.16, -0.764], [0.0, 6.478, -0.764], [-4.319, 2.16, -0.764], [-4.319, 6.478, -0.764], [-2.16, 6.478, 0.764], [-2.16, 10.797, 0.764], [-6.478, 6.478, 0.764], [2.16, 6.478, 0.764], [-2.16, 2.16, 0.764], [-2.16, 8.638, 2.29], [-6.478, 4.319, 2.29], [2.16, 4.319, 2.29], [2.16, 8.638, 2.29], [-2.16, 4.319, 2.29], [0.0, 4.319, 3.818], [0.0, 8.638, 3.818], [-4.319, 4.319, 3.818], [-4.319, 8.638, 3.818], [4.319, 8.638, 3.818], [0.0, 6.478, 5.344], [-4.319, 2.16, 5.344], [-4.319, 6.478, 5.344], [-4.319, 10.797, 5.344], [0.0, 2.16, 5.344], [-6.484, 6.493, 6.928], [2.136, 6.516, 6.895], [-2.149, 2.047, 6.87], [-2.164, 6.546, 6.868], [-2.136, 10.854, 6.829], [-2.344, 8.755, 8.339], [-2.001, 4.285, 8.275], [2.1, 4.356, 8.459], [2.092, 8.608, 8.541], [-6.538, 4.274, 8.506], [-4.192, 4.395, 9.71], [-0.312, 8.453, 9.992], [-4.336, 12.179, 10.084], [-4.472, 9.081, 10.1], [-0.008, 4.132, 10.079], [-3.506, 6.706, 10.797], [-7.125, 5.833, 11.775], [2.182, 8.364, 11.919], [-2.736, 3.414, 11.929], [-1.834, 10.52, 11.954], [-4.598, 10.572, 12.622], [-0.128, 3.478, 12.776], [-0.298, 8.447, 12.844], [-4.503, 5.622, 12.845], [1.948, 4.893, 13.144], [-0.221, 5.973, 13.166], [-4.565, 8.121, 13.211], [-2.366, 7.021, 13.201], [-6.538, 3.783, 13.56], [-0.201, 0.564, 13.476], [-2.519, 1.679, 13.655], [-6.572, 6.755, 14.165], [-2.557, 9.458, 14.164], [-2.229, 4.614, 14.15], [1.855, 7.298, 14.208], [-4.18, 11.492, 15.001], [-0.09, 9.508, 15.056], [-0.547, 2.533, 15.08], [-4.696, 4.515, 15.053], [0.539, 4.804, 15.484], [-5.308, 9.264, 15.511], [-3.787, 6.915, 15.518], [-0.962, 7.142, 15.534], [-7.454, 5.016, 16.104], [-3.117, 2.78, 16.12], [-1.666, 11.237, 16.113], [2.704, 9.012, 16.113], [-6.345, 7.211, 16.626], [-2.031, 5.051, 16.623], [-2.737, 8.99, 16.635], [1.568, 6.835, 16.655], [-4.643, 5.194, 17.494], [-0.333, 3.059, 17.517], [-4.431, 11.014, 17.49], [-0.11, 8.846, 17.51], [-6.703, 3.795, 18.249], [-2.372, 1.617, 18.254], [-0.216, 0.552, 18.242], [-4.544, 2.706, 18.264], [1.934, 4.858, 18.263], [-2.386, 7.018, 18.275], [-4.542, 8.094, 18.244], [-0.228, 5.938, 18.27], [2.059, 7.787, 19.016], [-2.264, 9.951, 18.985], [-6.817, 6.262, 18.998], [-2.502, 4.095, 18.996], [0.138, 3.954, 19.883], [-4.196, 6.117, 19.887], [-4.89, 10.087, 19.857], [-0.581, 7.939, 19.873], [-3.791, 12.325, 20.407], [0.545, 10.156, 20.425], [-0.968, 1.74, 20.417], [-5.302, 3.894, 20.416], [1.188, 6.075, 20.938], [-3.122, 8.245, 20.953], [-5.948, 7.983, 20.949], [-1.639, 5.823, 20.945], [2.307, 8.279, 21.477], [-2.015, 10.416, 21.453], [-7.037, 5.804, 21.486], [-2.738, 3.623, 21.468]]}}], "notes_on_the_results": {"notes": ["in cell 1 the two interfaces together are rich in the semiconductor's anions, as the search could choose among a face's endings and add atoms; a real contact with fewer to draw on could have another barrier", "at electron barriers under 0.11 eV the Fermi level is inside r²SCAN's own conduction band, whose electrons may hold the barrier up", "the search could add or remove atoms at the chemical potentials given, as if from a reservoir, and the interface energy includes what that gained; had the two crystals been their only source, with pure elements left over, the same cells would give 1.69 J/m², or less if those elements reacted in turn"]}, "run_times": ["structure search with the learned potential PET-MAD (172 atoms): 1,045 s on 16 vCPUs (AMD EPYC).", "r²SCAN relaxation in our DFT code (172 atoms): 477 s on 16 vCPUs (Intel Xeon).", "r²SCAN single point in our DFT code (172 atoms): 455 s on 60 vCPUs (AMD EPYC)."]}